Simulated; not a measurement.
{"material": "amorphous Hf₀.₇Ga₀.₃O₁.₈₅ on InGaP₂", "family": "amorphous insulators on silicon, germanium and other cubic channels", "design": {"channel": "InGaP2", "host": "Hf", "guest": "Ga", "share": 0.3, "nitrogen": 0}, "what": "one periodic stack of amorphous Hf₀.₇Ga₀.₃O₁.₈₅ and InGaP₂(001), with two interfaces", "formula": "Ga38Hf33In24O99P40", "method": "A stack is periodic, with two abrupt interfaces on InGaP₂(001), and has no native oxide, interlayer, hydrogen or fixed charge. Both of the channel's faces end in Ga and In. The insulator has just enough extra anions to take the electrons of the faces' cut bonds. The channel is an unstrained, ordered cell of eight atoms, and not a random alloy. The insulator was melted and quenched between the faces by the learned potential PET-MAD, with every mass set to 25 u, under restraints that keep the channel whole, its back bonds free of anions, the anions apart and the film unpolarised. Then r²SCAN relaxed it for up to about eight steps at one k-point, with the channel's inner planes held, and lined up the two sides by the potentials at their atoms. The insulator's edges are medians over 6 cells of the glass alone, which PET-MAD quenched and r²SCAN relaxed. They are from PBE0 with 1/ε∞ of exact exchange, in one snapshot of PET-MAD's zero-point and 300 K vibrations. The channel's edges are HSE06's at r²SCAN's lattice, with the valence edge raised as spin–orbit coupling raises r²SCAN's. The code is our DFT code, but for the channel's lattice and spin–orbit shift and the glass's ε∞, which are VASP's.", "check_against_measurements": {"summary": "This method failed its check, against internal photoemission from one group on 12 channels and photoemission from seven groups on silicon. Between channels, a change in the insulator's conduction edge over the channel's valence edge was 0.68 eV off (root mean square), where 0.5 was allowed and predicting no change gives 0.70. A change of insulator was 0.69 eV off for electrons, against 0.64, and 0.87 for holes, against 0.92. Without silica, both were about twice as far off as predicting no change. Against internal photoemission, the conduction edges of insulators other than silica lay 0.5 eV too low on silicon, on average, and 0.5 eV too high on germanium. Barriers for holes were 0.7 eV too high on average, and Al₂O₃'s and HfO₂'s on silicon 0.9 to 2.3 eV too high. Nine of the alloy channels weren't compared, SiGe among them. The channel's gap, which the barrier for electrons subtracts, is unchecked, as are the density, the permittivity and the bonds.", "properties": {}}, "caveats": ["The potential feels no long-range field, and it sets where the ions near the interface end up, and so the interface's dipole. Melting eight pairs again in r²SCAN moved their mean barriers by up to 0.7 eV, and the standard errors leave that out.", "A stack has a gap if r²SCAN gives it over 0.3 eV at its one k-point. The others are averaged in, and the mean is unsound if they are the majority.", "By our own rule, a cell is partly crystallised if its cations' strongest Bragg peak is over half a perfect crystal's. Glassy ones have 0.15 to 0.4 of it, and some lie between.", "The hybrid's gaps of these glasses can miss those of real films by about 2 eV either way. Silica's is 9.9 eV against a measured 8.9 (Afanas'ev and Stesmans, 2000)."], "this_stack": {"electron_barrier_ev": 1.59, "hole_barrier_ev": 2.636, "r2scan_gap_at_one_k_point_ev": 2.054}, "mean_of_all_stacks": {"electron_barrier_ev": 1.644, "hole_barrier_ev": 2.582, "percent_with_a_gap": 100.0}, "partly_crystallised": false, "strongest_bragg_peak_of_the_cations": 0.187, "mean_atom_of_the_channel_faces": {"bonds_to_insulator_anions": 2.375, "bonds_to_insulator_cations": 0.188, "bonds_along_the_face": 0.0, "share_with_under_four_bonds": 0.0}, "largest_force_left_ev_angstrom": 0.114, "quench_ps": 13.8, "structure_from_learned_potential": {"lattice_angstrom": [[11.355, 0.0, 0.0], [0.0, 11.355, 0.0], [0.0, 0.0, 31.728]], "sites_fractional": [["Ga", 0.0167, 0.0238, 0.4345], ["In", 0.2605, 0.2451, 0.4428], ["Ga", 0.0058, 0.481, 0.4495], ["In", 0.2678, 0.778, 0.4555], ["Ga", 0.5046, 0.9962, 0.4419], ["In", 0.7637, 0.2705, 0.4679], ["Ga", 0.4757, 0.4821, 0.444], ["In", 0.7922, 0.7747, 0.4458], ["P", 0.1147, 0.368, 0.4007], ["P", 0.3972, 0.1268, 0.3984], ["P", 0.1231, 0.8713, 0.401], ["P", 0.3854, 0.6375, 0.4048], ["P", 0.6223, 0.3699, 0.4095], ["P", 0.8783, 0.1478, 0.4038], ["P", 0.6234, 0.8661, 0.4017], ["P", 0.8994, 0.6207, 0.4062], ["Ga", 0.9979, 0.2517, 0.3564], ["In", 0.2538, 0.0019, 0.3568], ["Ga", 0.0053, 0.7506, 0.3573], ["In", 0.2516, 0.5052, 0.3599], ["Ga", 0.5087, 0.2555, 0.3575], ["In", 0.7535, 0.0069, 0.3592], ["Ga", 0.502, 0.7492, 0.3575], ["In", 0.7499, 0.5005, 0.3609], ["P", 0.1144, 0.125, 0.3131], ["P", 0.3856, 0.375, 0.3131], ["P", 0.1144, 0.625, 0.3131], ["P", 0.3856, 0.875, 0.3131], ["P", 0.6144, 0.125, 0.3131], ["P", 0.8856, 0.375, 0.3131], ["P", 0.6144, 0.625, 0.3131], ["P", 0.8856, 0.875, 0.3131], ["Ga", 0.0, 0.0, 0.2684], ["In", 0.25, 0.25, 0.2684], ["Ga", 0.0, 0.5, 0.2684], ["In", 0.25, 0.75, 0.2684], ["Ga", 0.5, 0.0, 0.2684], ["In", 0.75, 0.25, 0.2684], ["Ga", 0.5, 0.5, 0.2684], ["In", 0.75, 0.75, 0.2684], ["P", 0.1144, 0.375, 0.2237], ["P", 0.3856, 0.125, 0.2237], ["P", 0.1144, 0.875, 0.2237], ["P", 0.3856, 0.625, 0.2237], ["P", 0.6144, 0.375, 0.2237], ["P", 0.8856, 0.125, 0.2237], ["P", 0.6144, 0.875, 0.2237], ["P", 0.8856, 0.625, 0.2237], ["Ga", 0.0, 0.25, 0.1789], ["In", 0.25, 0.0, 0.1789], ["Ga", 0.0, 0.75, 0.1789], ["In", 0.25, 0.5, 0.1789], ["Ga", 0.5, 0.25, 0.1789], ["In", 0.75, 0.0, 0.1789], ["Ga", 0.5, 0.75, 0.1789], ["In", 0.75, 0.5, 0.1789], ["P", 0.1144, 0.125, 0.1342], ["P", 0.3856, 0.375, 0.1342], ["P", 0.1144, 0.625, 0.1342], ["P", 0.3856, 0.875, 0.1342], ["P", 0.6144, 0.125, 0.1342], ["P", 0.8856, 0.375, 0.1342], ["P", 0.6144, 0.625, 0.1342], ["P", 0.8856, 0.875, 0.1342], ["Ga", 0.0046, 0.9992, 0.0892], ["In", 0.2468, 0.2479, 0.0879], ["Ga", 0.9975, 0.5063, 0.0867], ["In", 0.2438, 0.7521, 0.0876], ["Ga", 0.5041, 0.9975, 0.0905], ["In", 0.7558, 0.2459, 0.0893], ["Ga", 0.4997, 0.5009, 0.0929], ["In", 0.7528, 0.7498, 0.0864], ["P", 0.112, 0.3806, 0.0414], ["P", 0.3847, 0.1128, 0.0459], ["P", 0.11, 0.881, 0.0408], ["P", 0.3926, 0.6233, 0.0476], ["P", 0.6185, 0.383, 0.0509], ["P", 0.8909, 0.1213, 0.0439], ["P", 0.6226, 0.8867, 0.0429], ["P", 0.8824, 0.6271, 0.0357], ["Ga", 0.9779, 0.2679, 0.9996], ["In", 0.2947, 0.9542, 0.999], ["Ga", 0.97, 0.7824, 0.9913], ["In", 0.282, 0.4777, 0.0044], ["Ga", 0.511, 0.2445, 0.0126], ["In", 0.7546, 0.0134, 0.9926], ["Ga", 0.5081, 0.7495, 0.0037], ["In", 0.7281, 0.4988, 0.9948], ["O", 0.5884, 0.8055, 0.7803], ["O", 0.1178, 0.8972, 0.8097], ["O", 0.126, 0.2093, 0.8738], ["Hf", 0.106, 0.7867, 0.6458], ["Hf", 0.3491, 0.4217, 0.6096], ["O", 0.1057, 0.486, 0.4975], ["O", 0.7703, 0.589, 0.6554], ["O", 0.1293, 0.0777, 0.5552], ["O", 0.6275, 0.072, 0.4718], ["Hf", 0.3043, 0.9252, 0.6895], ["O", 0.9811, 0.5287, 0.5712], ["O", 0.0275, 0.2865, 0.5688], ["O", 0.5393, 0.8103, 0.5728], ["O", 0.2411, 0.0092, 0.9384], ["O", 0.0428, 0.1494, 0.7685], ["O", 0.7171, 0.8238, 0.5037], ["O", 0.3512, 0.0889, 0.6602], ["Hf", 0.2888, 0.2833, 0.843], ["Hf", 0.0903, 0.318, 0.6387], ["O", 0.8968, 0.3975, 0.4852], ["Hf", 0.0297, 0.3311, 0.7609], ["Hf", 0.7593, 0.1769, 0.7334], ["O", 0.6312, 0.0293, 0.5529], ["O", 0.2515, 0.0579, 0.7348], ["O", 0.7258, 0.028, 0.7614], ["O", 0.6501, 0.2029, 0.8837], ["Ga", 0.8217, 0.9421, 0.6749], ["O", 0.6169, 0.4065, 0.9422], ["Hf", 0.5737, 0.45, 0.5515], ["Ga", 0.204, 0.1646, 0.925], ["Hf", 0.5015, 0.1791, 0.6746], ["Hf", 0.7213, 0.2596, 0.9366], ["O", 0.6819, 0.237, 0.6803], ["Hf", 0.7131, 0.6499, 0.7086], ["O", 0.0256, 0.5651, 0.8533], ["Hf", 0.4443, 0.4027, 0.9236], ["Hf", 0.954, 0.1601, 0.8987], ["O", 0.8258, 0.8422, 0.9629], ["O", 0.485, 0.3601, 0.8578], ["O", 0.2472, 0.4829, 0.5615], ["O", 0.2732, 0.4877, 0.856], ["O", 0.806, 0.6072, 0.9048], ["O", 0.4199, 0.891, 0.7363], ["Hf", 0.1899, 0.5742, 0.701], ["Hf", 0.3764, 0.0523, 0.7809], ["Hf", 0.1186, 0.6411, 0.5493], ["O", 0.4821, 0.5304, 0.5966], ["Hf", 0.7536, 0.0045, 0.5094], ["O", 0.537, 0.0355, 0.8198], ["O", 0.413, 0.2273, 0.8006], ["O", 0.4447, 0.8731, 0.6428], ["O", 0.8635, 0.3209, 0.7354], ["Ga", 0.0031, 0.8569, 0.5124], ["O", 0.24, 0.7597, 0.8831], ["O", 0.3544, 0.5423, 0.7295], ["Ga", 0.6663, 0.7364, 0.5493], ["Hf", 0.7874, 0.2765, 0.6299], ["O", 0.1432, 0.1026, 0.4644], ["O", 0.3312, 0.2593, 0.9068], ["O", 0.5398, 0.1431, 0.6106], ["Hf", 0.2535, 0.0294, 0.5091], ["O", 0.2101, 0.4551, 0.6533], ["O", 0.9196, 0.1198, 0.8411], ["O", 0.166, 0.3517, 0.8039], ["O", 0.7987, 0.7273, 0.584], ["O", 0.3966, 0.825, 0.9738], ["O", 0.4931, 0.5938, 0.8012], ["O", 0.6285, 0.8202, 0.8791], ["O", 0.7332, 0.8322, 0.7054], ["Hf", 0.0807, 0.0583, 0.8266], ["Hf", 0.8743, 0.4815, 0.8658], ["O", 0.682, 0.2686, 0.7833], ["O", 0.8578, 0.1497, 0.5101], ["O", 0.1209, 0.9244, 0.6938], ["O", 0.3562, 0.9969, 0.5651], ["O", 0.8275, 0.1085, 0.9391], ["Hf", 0.3624, 0.8236, 0.5912], ["O", 0.9219, 0.378, 0.6407], ["O", 0.721, 0.3978, 0.5917], ["O", 0.8404, 0.344, 0.9801], ["Ga", 0.3132, 0.614, 0.8944], ["O", 0.8718, 0.3262, 0.8959], ["O", 0.8544, 0.1474, 0.6006], ["O", 0.0915, 0.2808, 0.7021], ["O", 0.6268, 0.2922, 0.5172], ["O", 0.4829, 0.5211, 0.5022], ["O", 0.2495, 0.2678, 0.609], ["O", 0.6118, 0.0167, 0.6753], ["Ga", 0.3055, 0.5033, 0.5076], ["O", 0.9074, 0.9251, 0.4673], ["O", 0.0774, 0.7725, 0.9496], ["O", 0.0013, 0.7003, 0.5053], ["Hf", 0.7628, 0.4404, 0.7729], ["Hf", 0.5866, 0.9666, 0.6136], ["Ga", 0.4901, 0.485, 0.706], ["Hf", 0.0785, 0.0903, 0.7085], ["O", 0.3332, 0.4066, 0.4615], ["O", 0.054, 0.9923, 0.8887], ["O", 0.2566, 0.1026, 0.8251], ["O", 0.625, 0.1669, 0.9797], ["O", 0.2487, 0.6755, 0.7916], ["O", 0.3073, 0.5172, 0.9412], ["O", 0.6976, 0.5775, 0.5456], ["O", 0.2639, 0.6622, 0.5069], ["Hf", 0.6044, 0.9353, 0.7346], ["Hf", 0.1513, 0.5339, 0.8132], ["O", 0.0972, 0.5034, 0.7497], ["O", 0.5032, 0.111, 0.7347], ["O", 0.2408, 0.7014, 0.5969], ["O", 0.9452, 0.8637, 0.6502], ["O", 0.4071, 0.3439, 0.983], ["Hf", 0.7184, 0.7425, 0.9248], ["Hf", 0.5152, 0.1736, 0.5413], ["O", 0.9119, 0.9544, 0.5491], ["O", 0.0926, 0.1331, 0.6436], ["O", 0.2561, 0.7424, 0.6897], ["O", 0.7078, 0.4822, 0.8344], ["O", 0.3861, 0.8673, 0.8153], ["O", 0.3734, 0.1647, 0.5032], ["Ga", 0.8897, 0.8544, 0.5956], ["Ga", 0.2381, 0.8078, 0.8265], ["Hf", 0.5773, 0.2094, 0.8288], ["O", 0.453, 0.3592, 0.6692], ["O", 0.1631, 0.8775, 0.505], ["Ga", 0.1434, 0.8817, 0.9165], ["O", 0.6238, 0.6679, 0.9705], ["O", 0.4503, 0.3206, 0.5685], ["O", 0.4774, 0.5732, 0.8936], ["O", 0.8131, 0.5978, 0.7546], ["Ga", 0.9655, 0.1339, 0.5576], ["O", 0.0552, 0.6356, 0.6684], ["Ga", 0.5477, 0.5138, 0.8452], ["Hf", 0.2368, 0.092, 0.6079], ["Hf", 0.428, 0.7025, 0.7617], ["O", 0.0387, 0.7762, 0.5838], ["Ga", 0.5515, 0.8728, 0.8327], ["O", 0.0659, 0.2063, 0.954], ["Ga", 0.0001, 0.4032, 0.5322], ["O", 0.9177, 0.4084, 0.8064], ["O", 0.2301, 0.9153, 0.6253], ["O", 0.534, 0.6624, 0.7099], ["Hf", 0.8196, 0.5531, 0.598], ["O", 0.6397, 0.4681, 0.726], ["O", 0.3764, 0.929, 0.4719], ["O", 0.7541, 0.9325, 0.6207], ["O", 0.8887, 0.0775, 0.6994]]}, "structure_after_r2scan": {"lattice_angstrom": [[11.355, 0.0, 0.0], [0.0, 11.355, 0.0], [0.0, 0.0, 31.728]], "sites_fractional": [["Ga", 0.01, 0.0199, 0.436], ["In", 0.2632, 0.2388, 0.4444], ["Ga", 0.0016, 0.4722, 0.4467], ["In", 0.2656, 0.7712, 0.4537], ["Ga", 0.5009, 0.9869, 0.4411], ["In", 0.7572, 0.2673, 0.4673], ["Ga", 0.4727, 0.4811, 0.4438], ["In", 0.8372, 0.7552, 0.4596], ["P", 0.1157, 0.3586, 0.401], ["P", 0.396, 0.122, 0.3982], ["P", 0.1172, 0.8674, 0.4023], ["P", 0.386, 0.6358, 0.4038], ["P", 0.6174, 0.3663, 0.4096], ["P", 0.8733, 0.1434, 0.4042], ["P", 0.6306, 0.8543, 0.4068], ["P", 0.8988, 0.6152, 0.4046], ["Ga", 0.9945, 0.2473, 0.3564], ["In", 0.2499, 0.9981, 0.3573], ["Ga", 0.0025, 0.7483, 0.357], ["In", 0.2494, 0.5019, 0.3601], ["Ga", 0.5056, 0.2524, 0.3572], ["In", 0.7465, 0.9983, 0.3609], ["Ga", 0.5067, 0.753, 0.3585], ["In", 0.7452, 0.4973, 0.3608], ["P", 0.1144, 0.125, 0.3131], ["P", 0.3856, 0.375, 0.3131], ["P", 0.1144, 0.625, 0.3131], ["P", 0.3856, 0.875, 0.3131], ["P", 0.6144, 0.125, 0.3131], ["P", 0.8856, 0.375, 0.3131], ["P", 0.6144, 0.625, 0.3131], ["P", 0.8856, 0.875, 0.3131], ["Ga", 0.0, 0.0, 0.2684], ["In", 0.25, 0.25, 0.2684], ["Ga", 0.0, 0.5, 0.2684], ["In", 0.25, 0.75, 0.2684], ["Ga", 0.5, 0.0, 0.2684], ["In", 0.75, 0.25, 0.2684], ["Ga", 0.5, 0.5, 0.2684], ["In", 0.75, 0.75, 0.2684], ["P", 0.1144, 0.375, 0.2237], ["P", 0.3856, 0.125, 0.2237], ["P", 0.1144, 0.875, 0.2237], ["P", 0.3856, 0.625, 0.2237], ["P", 0.6144, 0.375, 0.2237], ["P", 0.8856, 0.125, 0.2237], ["P", 0.6144, 0.875, 0.2237], ["P", 0.8856, 0.625, 0.2237], ["Ga", 0.0, 0.25, 0.1789], ["In", 0.25, 0.0, 0.1789], ["Ga", 0.0, 0.75, 0.1789], ["In", 0.25, 0.5, 0.1789], ["Ga", 0.5, 0.25, 0.1789], ["In", 0.75, 0.0, 0.1789], ["Ga", 0.5, 0.75, 0.1789], ["In", 0.75, 0.5, 0.1789], ["P", 0.1144, 0.125, 0.1342], ["P", 0.3856, 0.375, 0.1342], ["P", 0.1144, 0.625, 0.1342], ["P", 0.3856, 0.875, 0.1342], ["P", 0.6144, 0.125, 0.1342], ["P", 0.8856, 0.375, 0.1342], ["P", 0.6144, 0.625, 0.1342], ["P", 0.8856, 0.875, 0.1342], ["Ga", 0.0027, 0.0008, 0.0891], ["In", 0.2444, 0.25, 0.0881], ["Ga", 0.9957, 0.5073, 0.0867], ["In", 0.2418, 0.7538, 0.0877], ["Ga", 0.5018, 0.9986, 0.0903], ["In", 0.7534, 0.2477, 0.0893], ["Ga", 0.4981, 0.5022, 0.0928], ["In", 0.7511, 0.7511, 0.0862], ["P", 0.1069, 0.3794, 0.0413], ["P", 0.3794, 0.1127, 0.046], ["P", 0.1055, 0.8804, 0.0407], ["P", 0.3889, 0.6235, 0.0476], ["P", 0.6145, 0.3834, 0.0505], ["P", 0.8858, 0.1204, 0.0439], ["P", 0.6187, 0.8867, 0.0427], ["P", 0.878, 0.6264, 0.0352], ["Ga", 0.9691, 0.2678, 0.9995], ["In", 0.2876, 0.9546, 0.9989], ["Ga", 0.9619, 0.7826, 0.9913], ["In", 0.2762, 0.478, 0.0045], ["Ga", 0.5046, 0.2453, 0.0126], ["In", 0.7483, 0.0143, 0.9923], ["Ga", 0.502, 0.7504, 0.0039], ["In", 0.7208, 0.5004, 0.994], ["O", 0.5644, 0.7987, 0.7825], ["O", 0.1017, 0.8925, 0.8078], ["O", 0.1142, 0.2137, 0.8744], ["Hf", 0.092, 0.7796, 0.6432], ["Hf", 0.3407, 0.4097, 0.6072], ["O", 0.0926, 0.4919, 0.4965], ["O", 0.7597, 0.5817, 0.6554], ["O", 0.113, 0.0703, 0.5538], ["O", 0.6052, 0.0708, 0.4772], ["Hf", 0.292, 0.9147, 0.6877], ["O", 0.9714, 0.5309, 0.5686], ["O", 0.0182, 0.286, 0.5675], ["O", 0.524, 0.8024, 0.57], ["O", 0.2303, 0.0095, 0.9386], ["O", 0.0267, 0.1479, 0.7672], ["O", 0.7176, 0.8169, 0.5055], ["O", 0.3328, 0.0799, 0.6598], ["Hf", 0.2726, 0.2838, 0.8432], ["Hf", 0.0794, 0.3111, 0.6364], ["O", 0.8912, 0.3927, 0.4831], ["Hf", 0.0186, 0.3291, 0.7589], ["Hf", 0.7568, 0.1677, 0.7352], ["O", 0.6299, 0.0203, 0.5547], ["O", 0.2366, 0.0481, 0.7351], ["O", 0.7096, 0.0194, 0.7601], ["O", 0.637, 0.2031, 0.8842], ["Ga", 0.8135, 0.9274, 0.6794], ["O", 0.6079, 0.4073, 0.9417], ["Hf", 0.5682, 0.4398, 0.5516], ["Ga", 0.1931, 0.1649, 0.9251], ["Hf", 0.4865, 0.1643, 0.675], ["Hf", 0.7118, 0.26, 0.9366], ["O", 0.6722, 0.2153, 0.6826], ["Hf", 0.6988, 0.6403, 0.7079], ["O", 0.0126, 0.5645, 0.8512], ["Hf", 0.4349, 0.4027, 0.9232], ["Hf", 0.9444, 0.163, 0.8981], ["O", 0.8173, 0.8413, 0.9628], ["O", 0.4743, 0.3589, 0.8579], ["O", 0.2407, 0.4757, 0.5596], ["O", 0.2572, 0.4859, 0.8556], ["O", 0.794, 0.6055, 0.9041], ["O", 0.3992, 0.874, 0.7364], ["Hf", 0.1753, 0.5653, 0.6971], ["Hf", 0.3589, 0.0489, 0.7824], ["Hf", 0.1079, 0.6408, 0.5445], ["O", 0.4743, 0.5191, 0.5966], ["Hf", 0.7443, 0.9985, 0.5084], ["O", 0.5283, 0.0335, 0.8192], ["O", 0.3995, 0.2223, 0.8026], ["O", 0.4241, 0.8591, 0.6391], ["O", 0.852, 0.3196, 0.7333], ["Ga", 0.0054, 0.868, 0.5237], ["O", 0.2268, 0.757, 0.8822], ["O", 0.3396, 0.5328, 0.7263], ["Ga", 0.6538, 0.7278, 0.5485], ["Hf", 0.7756, 0.2769, 0.6332], ["O", 0.1385, 0.0945, 0.4642], ["O", 0.3195, 0.2594, 0.9068], ["O", 0.5266, 0.1309, 0.611], ["Hf", 0.2469, 0.0216, 0.5076], ["O", 0.2007, 0.4449, 0.6507], ["O", 0.9062, 0.1189, 0.841], ["O", 0.1531, 0.3516, 0.8025], ["O", 0.7795, 0.7237, 0.5867], ["O", 0.3914, 0.8272, 0.9739], ["O", 0.48, 0.5781, 0.7978], ["O", 0.6138, 0.8198, 0.8801], ["O", 0.7157, 0.8232, 0.7079], ["Hf", 0.0644, 0.0532, 0.825], ["Hf", 0.8618, 0.4808, 0.8644], ["O", 0.6721, 0.2611, 0.7833], ["O", 0.8446, 0.1473, 0.5109], ["O", 0.1098, 0.919, 0.6904], ["O", 0.3485, 0.996, 0.5642], ["O", 0.8194, 0.1098, 0.9388], ["Hf", 0.3444, 0.8174, 0.5864], ["O", 0.9128, 0.3781, 0.6401], ["O", 0.7105, 0.3947, 0.5936], ["O", 0.8323, 0.3445, 0.9801], ["Ga", 0.2997, 0.6115, 0.8936], ["O", 0.8611, 0.3274, 0.8954], ["O", 0.8469, 0.1544, 0.6031], ["O", 0.0802, 0.2762, 0.7007], ["O", 0.6216, 0.2857, 0.5177], ["O", 0.4798, 0.518, 0.5026], ["O", 0.2378, 0.2582, 0.6067], ["O", 0.5743, 0.9968, 0.676], ["Ga", 0.3063, 0.4997, 0.5074], ["O", 0.9117, 0.9296, 0.4735], ["O", 0.0689, 0.7747, 0.9496], ["O", 0.9817, 0.7146, 0.5034], ["Hf", 0.7501, 0.434, 0.7721], ["Hf", 0.5711, 0.9556, 0.6133], ["Ga", 0.4771, 0.4737, 0.7043], ["Hf", 0.0714, 0.0858, 0.7075], ["O", 0.3297, 0.4054, 0.4608], ["O", 0.0462, 0.9919, 0.8874], ["O", 0.2353, 0.106, 0.8237], ["O", 0.618, 0.167, 0.9801], ["O", 0.2414, 0.6737, 0.7913], ["O", 0.2983, 0.5172, 0.941], ["O", 0.692, 0.5697, 0.5449], ["O", 0.258, 0.6555, 0.505], ["Hf", 0.584, 0.9266, 0.736], ["Hf", 0.1383, 0.5327, 0.8115], ["O", 0.0857, 0.5019, 0.7478], ["O", 0.4811, 0.1008, 0.7357], ["O", 0.2206, 0.695, 0.5936], ["O", 0.9278, 0.8438, 0.6522], ["O", 0.4002, 0.3446, 0.9831], ["Hf", 0.7092, 0.7427, 0.9245], ["Hf", 0.5104, 0.1616, 0.5394], ["O", 0.8928, 0.9597, 0.5541], ["O", 0.0805, 0.1271, 0.6426], ["O", 0.2388, 0.7324, 0.6865], ["O", 0.6965, 0.4791, 0.8335], ["O", 0.3662, 0.884, 0.8199], ["O", 0.3625, 0.16, 0.5029], ["Ga", 0.8662, 0.8537, 0.5982], ["Ga", 0.2247, 0.8071, 0.8257], ["Hf", 0.5651, 0.2065, 0.8292], ["O", 0.4422, 0.3462, 0.6685], ["O", 0.1675, 0.862, 0.5143], ["Ga", 0.1347, 0.8821, 0.916], ["O", 0.6169, 0.6679, 0.9704], ["O", 0.4438, 0.3094, 0.5672], ["O", 0.4641, 0.5728, 0.8917], ["O", 0.7989, 0.5918, 0.7541], ["Ga", 0.9507, 0.1343, 0.558], ["O", 0.0426, 0.6238, 0.6632], ["Ga", 0.5357, 0.5105, 0.8441], ["Hf", 0.2227, 0.0836, 0.6062], ["Hf", 0.4144, 0.6895, 0.7592], ["O", 0.0199, 0.7814, 0.5805], ["Ga", 0.5329, 0.8728, 0.8345], ["O", 0.0554, 0.2044, 0.9542], ["Ga", 0.9904, 0.4028, 0.5307], ["O", 0.9055, 0.4045, 0.8051], ["O", 0.2152, 0.9065, 0.6219], ["O", 0.52, 0.6533, 0.7083], ["Hf", 0.8115, 0.5487, 0.5982], ["O", 0.6272, 0.4599, 0.7246], ["O", 0.3678, 0.9234, 0.471], ["O", 0.7398, 0.9337, 0.6264], ["O", 0.8831, 0.0626, 0.7019]]}, "definitions": "The barrier for holes is the channel's valence edge less the insulator's, and that for electrons is the insulator's conduction edge less the channel's. By our own rule, the glass's valence edge passes over one filled level for every 20 anions, which in oxides usually puts it 0.2 to 0.7 eV under the highest, and with nitrogen can put it further. Its conduction edge passes over up to as many empty levels that are spread over fewer than ten atoms.", "run_times": ["r²SCAN and HSE06 on the channel's crystal in our DFT code (8 atoms): 85 s on 16 vCPUs (Intel Xeon).", "melt, quench and vibrations of the glass with PET-MAD, 6 runs (114 atoms): 1,248 to 3,515 s each on 4 vCPUs (AMD EPYC, Intel Xeon).", "r²SCAN relaxation of the glass in our DFT code, 6 runs (114 atoms): 141 to 385 s each on 16 vCPUs (AMD EPYC).", "levels of the glass in our DFT code, once with HSE06 and twice with dielectric-dependent PBE0, 6 runs (114 atoms): 635 to 1,113 s each on 16 vCPUs (AMD EPYC, Intel Xeon).", "melt and quench of the insulator on the channel with PET-MAD, 10 runs (234 atoms): 685 to 1,443 s each on 16 vCPUs (AMD EPYC, Intel Xeon).", "r²SCAN relaxation of the stack in our DFT code, 10 runs (234 atoms): 207 to 886 s each on 16 vCPUs (AMD EPYC, Intel Xeon)."]}